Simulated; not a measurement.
{"formula": "V2O3", "space_group": "P-1", "property": "band gap and magnetic moments under pressure", "method": {"name": "r²SCAN+U (U = 1 eV on V), from cells of slightly less and more volume with the shape and atoms relaxed, at 0 K", "program": "dft", "known_error": "In our tests of r²SCAN on nine mostly stiff crystals without moments, the gap's dE/d ln V was on average 1.0 eV from the measured one and its dE/dP 7 meV per GPa, though a soft crystal's error per GPa can be many times that, and those tests say nothing of a magnet's slopes."}, "notes": ["The remaining notes are on the crystal's structure and ground state.", "In our tests on oxides, the gap in r²SCAN with a U missed measured ones by 0.5 eV on average, and was about as often too wide as too narrow.", "r²SCAN+U can choose the wrong magnetic order, or give one to a crystal that really has none.", "With a U, an order of the d orbitals can distort a crystal far more than it really does."], "caution": "The crystal's structure or ground state is in some doubt; see the notes after the results.", "values": {"gap_slope_with_pressure_meV_per_GPa": -12.9, "gap_slope_with_log_volume_eV": 2.45, "least_direct_gap_slope_with_log_volume_eV": 2.5, "log_moment_slope_with_log_volume": 0.36, "hydrostatic_bulk_modulus_GPa": 190}, "measured": ["Measured on V2O3 (α-Al2O3 type (trigonal), R-3c): bulk modulus 167.82 GPa (single crystal, 298 K, isothermal, Hill average, ultrasonic pulse).", "Measured on V2O3 (karelianite, corundum type, R-3c): bulk modulus 175 GPa (300 K).", "Measured on V2O3 (R-3c): bulk modulus 173.5 GPa."], "structure": {"cell": {"a": 2.959, "b": 5.776, "c": 6.533, "alpha": 105.51, "beta": 91.7, "gamma": 103.98}, "sites": [["V", "2i", 0.1267, 0.28, 0.3242], ["V", "2i", 0.3516, 0.6992, 0.1725], ["O", "2i", 0.1562, 0.3152, 0.0345], ["O", "2i", 0.221, 0.4163, 0.641], ["O", "2i", 0.4702, 0.951, 0.7099]], "relaxed_in": "r²SCAN+U (U = 1 eV on V)", "starting_structure": "a calculated one from the Open Quantum Materials Database"}, "ground_state": {"method": "r²SCAN+U", "program": "dft", "energy_above_hull_meV_per_atom": 29, "band_gap_eV": 1.19, "magnetic_order": "antiferromagnetic"}, "notes_on_the_results": {"notes": ["With 2% less and more volume (steps of 0.02 in ln V), and the shape and atoms relaxed, in the same magnetic order, the pressure changes by +3.95 and −3.65 GPa, which is a bulk modulus of 190 GPa. Each 1% of volume changes a by 0.41%, b by 0.34% and c by 0.30%, and the angles too.", "The r²SCAN+U gap changes by −49 meV when squeezed and by +49 meV when stretched, so dE/d ln V is 2.45 eV and dE/dP is −12.9 meV per GPa.", "The least direct gap changes by −49 meV when squeezed and by +52 meV when stretched, so its dE/d ln V is 2.50 eV and its dE/dP is −13.2 meV per GPa.", "The integral of the spin density's size, which is 0.78 μB per atom, changes by −0.73% when squeezed and by +0.70% when stretched, so d ln m/d ln V is 0.36.", "The remaining notes are on the crystal's structure and ground state.", "The crystal's relaxation began in space group C2/m with 10 atoms in the primitive cell, and didn't keep that symmetry.", "The crystal lies 29 meV per atom above another structure of this formula, a measured one (COD 1532125) in space group C2/c.", "Against the structure on which the magnetic orders were first compared, the lowest one's relaxation strains the crystal by up to 2.9% and shifts atoms by up to 0.06 Å."]}, "run_times": {"this_property": ["r²SCAN+U relaxation in a fixed cell, 11 runs (20 atoms, 200 k-points, spin-polarised): from 37 s (2 steps) to 2.1 min (7 steps) on 16 vCPUs (AMD EPYC), summing to 13 min.", "r²SCAN+U single point with band energies, 3 runs (20 atoms, 200 k-points, bands at 80 k-points, spin-polarised): 24 to 28 s each on 16 vCPUs (AMD EPYC), summing to 79 s.", "Together these used 3.8 vCPU-hours."]}}